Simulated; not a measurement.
{"formula": "K2NiPuO6", "space_group": "I4/mmm", "property": "relaxed structure and formation energy", "method": {"name": "r²SCAN+U (U = 2.4 eV on Ni)", "program": "dft", "known_error": "On oxides and halides with a U in our tests, it missed measured formation enthalpies by 0.03 eV per atom and volumes by 1% on average."}, "notes": ["A learned potential took the relaxation's first steps, and DFT finished it. No distortion of lower symmetry was looked for, except any that an order of spins or orbitals brings, so the crystal may be unstable against one.", "The values with spin–orbit coupling rest on a further run, with no atom moved and the spins started along c. All the others leave it out. With Pa to Cm we haven't tested the coupling's effect on the formation energy against measurement, and it can differ much between functionals and between programs.", "The hull is built from a list of measured and predicted phases of these elements, in the same method. Most of those were relaxed by a learned potential and then loosely by DFT, which in a few left the potential's cell as it was.", "The energies of the metals with a U, and of O₂, F₂ and Cl₂, each have a shift that is fitted to measured formation enthalpies.", "The density takes Pu's mass number as 244.", "A label such as O1 counts that element's sites, in the structure's order.", "The formation energy is relative to bcc K, Ni's fitted energy, distorted δ-Pu (not its usual form, antiferromagnetic in r²SCAN, unlike the real metal) and O₂'s fitted energy.", "Our list of phases has no other structure of this formula, so none was compared.", "A partly filled 5f shell has several states in r²SCAN, and a calculation can end in one that is up to 0.1 eV per atom above the lowest, with another gap and another ranking of the magnetic orders. An order of the 5f electrons can distort a crystal far more here than it really does: in our tests it strained a cubic one by 3.5%.", "The moments on plutonium are the spins alone, without the orbital moment, which opposes the spin and is usually as large or larger. The real moments on plutonium, and their order, may be quite different, or they may vanish.", "Plutonium has no stable isotope, so this crystal is radioactive.", "Its two gaps alone don't show whether spin–orbit coupling has inverted the bands.", "r²SCAN+U can choose the wrong magnetic order, or give one to a crystal that really has none."], "caution": "Some of these results are doubtful; see the notes after them.", "structure": {"cell": {"a": 5.583, "c": 8.287}, "sites": [["K", "4d", 0, 0.5, 0.25], ["Ni", "2a", 0, 0, 0], ["Pu", "2b", 0, 0, 0.5], ["O", "4e", 0, 0, 0.2703], ["O", "8h", 0.2406, 0.2406, 0]], "relaxed_in": "r²SCAN+U (U = 2.4 eV on Ni)", "before_relaxation": {"source": "a calculated one from the Alexandria database", "space_group": "Fm-3m", "cell": {"a": 8.189}, "sites": [["K", "8c", 0.25, 0.25, 0.25], ["Ni", "4a", 0, 0, 0], ["Pu", "4b", 0.5, 0.5, 0.5], ["O", "24e", 0.2567, 0, 0]]}}, "values": {"formation_energy_eV_per_atom": -1.985, "energy_above_hull_meV_per_atom": 76, "band_gap_eV": 0.23, "gap_is_direct": true, "least_direct_gap_eV": 0.23, "density_g_per_cm3": 6.13, "volume_Å3_per_atom": 12.91, "magnetic_order": "ferromagnetic", "kind_of_order_is_decided_in_this_method": true, "net_moment_μB_per_formula_unit": 2.0, "formation_energy_with_spin_orbit_eV_per_atom": -2.046, "band_gap_with_spin_orbit_eV": 0.17, "dimensions_of_bonding": 3, "is_polar": false, "nearest_neighbours_Å": {"Ni–O": 1.9, "Pu–O": 1.9, "K–O": 2.8}, "neighbours": {"K": "12 O (4 at 2.80 and 8 at 2.86 Å) [KO₁₂ cuboctahedron]", "Ni": "6 O (4 at 1.90 and 2 at 2.24 Å) [NiO₆ octahedron, uneven bonds]", "Pu": "6 O (2 at 1.90 and 4 at 2.05 Å) [PuO₆ octahedron]", "O1": "1 Pu at 1.90 Å, 1 Ni at 2.24 Å and 4 K at 2.80 Å", "O2": "1 Ni at 1.90 Å, 1 Pu at 2.05 Å and 4 K at 2.86 Å"}, "shortest_distances_of_other_pairs_Å": {"K–Ni": 3.48, "K–Pu": 3.48, "K–K": 3.95, "Ni–Pu": 3.95}, "lowest_mixture_of_other_formulas": [{"formula": "K5Pu3O12", "space_group": "P-62m", "share_of_atoms": 0.4, "formation_energy_eV_per_atom": -2.548, "structure_is_from": "Alexandria"}, {"formula": "KNi2O4", "space_group": "P2_1/m", "share_of_atoms": 0.35, "formation_energy_eV_per_atom": -1.169, "structure_is_from": "our own calculations"}, {"formula": "K2Pu2O7", "space_group": "P-1", "share_of_atoms": 0.22, "formation_energy_eV_per_atom": -2.734, "structure_is_by_analogy": true}, {"formula": "KO2", "space_group": "Immm", "share_of_atoms": 0.03, "formation_energy_eV_per_atom": -1.043, "structure_is_by_analogy": true}], "energy_above_that_mixture_meV_per_atom": 76}, "notes_on_the_results": {"notes": ["The crystal's relaxation began in space group Fm-3m with 10 atoms in the primitive cell, and didn't keep that symmetry.", "Through its 6 O, Ni shares corners with 6 Pu. Through its 6 O, Pu shares corners with 6 Ni. That count leaves out K.", "Occupations of the d shells' natural orbitals, out of 1 for each spin, with U = 2.4 eV on Ni: Ni, majority 0.99 × 3, 0.98, 0.68 and minority 0.99 × 3, 0.34, 0.17.", "The electrons with a U may settle in several states, and this is the lowest that a search found in this cell. The orbitals with a U have less symmetry than the starting structure, and the atoms were free to follow.", "The band gap is direct, at Γ. Both edges of the gap belong to the majority spin. The conduction bands are as low at a point near k = (0.2, 0.2, 0), to within 0.01 eV. r²SCAN puts the filled 5f levels of plutonium too high and the empty ones too low, so the real gap may be much wider than r²SCAN's, as it was by 1.5 to 2 eV in our tests of three dioxides. Here k is in the reciprocal axes of the conventional cell."]}, "run_times": {"relaxation_and_ground_state": ["The learned potential PET-OMat, first guess at the structure, which DFT may not use (10 atoms): 9 s on 4 vCPUs (Intel Xeon).", "r²SCAN+U single point, 29 runs: from 6 s (10 atoms, 5×5×5 k-mesh, spin-polarised, light settings) to 40 s (20 atoms, 108 k-points, spin-polarised, light settings) on 4 vCPUs (AMD EPYC), summing to 8.6 min.", "r²SCAN+U single point, 9 runs (spin-polarised): from 6 s (10 atoms, 5×5×5 k-mesh, light settings) to 32 s (20 atoms, 432 k-points) on 16 vCPUs, summing to 2.5 min.", "r²SCAN+U search for the lowest filling of the orbitals, 3 runs (spin-polarised, light settings): from 7 s (10 atoms, 16 k-points) to 39 s (10 atoms, 3×3×3 k-mesh) on 4 vCPUs (AMD EPYC), summing to 56 s.", "r²SCAN+U relaxation, 6 runs (spin-polarised): from 24 s (10 atoms, 7×7×7 k-mesh, 5 steps) to 2.0 min (20 atoms, 150 k-points, 12 steps) on 16 vCPUs, summing to 6.9 min.", "r²SCAN+U relaxation (10 atoms, 5×5×5 k-mesh, spin-polarised, 9 steps): 1.8 min on 4 vCPUs (AMD EPYC).", "r²SCAN+U single point with band energies (10 atoms, 7×7×7 k-mesh, bands at 108 k-points, spin-polarised): 13 s on 16 vCPUs (AMD EPYC).", "r²SCAN+U single point with band energies, 2 runs (10 atoms, spin-polarised): 24 s (5×5×5 k-mesh, bands at 14 k-points) and 39 s (7×7×7 k-mesh, bands at 13 k-points) on 4 vCPUs (AMD EPYC).", "r²SCAN+U+SOC single point with band energies, 2 runs (10 atoms, 5×5×5 k-mesh): 37 s (bands at 14 k-points) and 39 s (with a search for the band edges over many further k-points) on 16 vCPUs.", "Together these used 3.7 vCPU-hours."]}}